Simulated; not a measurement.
{"formula": "Rb2NpI4Cl2", "space_group": "C2/m", "property": "refractive index and optical absorption", "method": {"name": "r²SCAN+rVV10 by independent particles, moved to HSE06's gap, without excitons, local fields, phonons or spin–orbit coupling", "program": "dft", "known_error": "We have no test on magnets, and in our tests on 54 other crystals with direct gaps over 1.2 eV, it missed the refractive index measured below the gap by 3% on average."}, "notes": ["In a magnet one shift for all transitions is crude, and those within an ion's own shell, which colour many such crystals, are missing. With Np, spin–orbit coupling could lower the edge by anything from almost nothing to about 1.2 eV, and no value from this spectrum is corrected for that. If p, d or f levels of Np and I form a band edge, spin–orbit coupling mixes them, which can brighten a weak or forbidden transition, though not one that parity forbids, and can shrink the spread between polarisations. r²SCAN+rVV10 misplaces the f levels of Np, so the transitions from or to them are unreliable.", "Spin–orbit coupling, which is left out, splits a partly filled f shell, and may change the gap and this spectrum markedly.", "The onsets share the error of HSE06's gap. We have no test on such magnets, and in our tests on four magnetic dioxides of actinides HSE06 missed the measured gap by 0.3 eV on average.", "The remaining notes are on the crystal's structure and ground state.", "A partly filled 5f shell has several states in r²SCAN, and a calculation can end in one that is up to 0.1 eV per atom above the lowest, with another gap and another ranking of the magnetic orders.", "The ground state's moments on neptunium are the spins alone, without the orbital moments that spin–orbit coupling brings. The real moments on neptunium, and their order, may be quite different, or they may vanish.", "r²SCAN puts the filled 5f levels of neptunium too high and the empty ones too low, so the real gap may be much wider than r²SCAN's, as it was by 1.5 to 2 eV in our tests of three dioxides.", "r²SCAN+rVV10 can choose the wrong magnetic order, or give one to a crystal that really has none."], "values": {"refractive_index_at_long_wavelengths": 1.94, "electronic_permittivity": 3.78, "refractive_index_at_589_nm": 2.05, "refractive_index_at_589_nm_by_polarisation": {"at 48° from c": 1.93, "at 40° from a": 2.08, "along b": 2.12}, "birefringence_at_long_wavelengths": 0.128, "birefringence_at_589_nm": 0.194, "abbe_number": null, "onset_of_direct_absorption_at_1_per_μm_eV": 2.53, "onset_above_band_gap_eV": 0.25, "onset_of_direct_absorption_at_10_per_μm_eV": 3.59, "direct_absorption_at_589_nm_per_μm": 0, "efficiency_of_an_ideal_solar_cell_0.5_μm_thick_by_direct_absorption_percent": 10.6}, "structure": {"cell": {"a": 13.076, "b": 8.299, "c": 6.525, "beta": 98.62}, "sites": [["Rb", "4i", 0.3422, 0, 0.7079], ["Np", "2a", 0, 0, 0], ["I", "8j", 0.106, 0.2586, 0.7875], ["Cl", "4i", 0.1519, 0, 0.299]], "relaxed_in": "r²SCAN+rVV10", "starting_structure": "a calculated one from the Alexandria database"}, "ground_state": {"method": "r²SCAN+rVV10", "program": "dft", "energy_above_hull_meV_per_atom": 19, "magnetic_order": "antiferromagnetic"}, "notes_on_the_results": {"notes": ["Every transition is moved up by 0.94 eV, which makes the least direct gap 2.33 eV, as in HSE06. The band gap in HSE06 is 2.28 eV, and without phonons nothing is absorbed between the two.", "The transition across r²SCAN+rVV10's least direct gap is forbidden or nearly so: its Kane energy 2|p|²/m is under 0.01 eV. The first transition at that point whose mean Kane energy is 1 eV or more lies 2.58 eV higher.", "Some polarisation reaches 1 per μm at 2.51 eV, and at 2.90 eV all of them do, a spread of 0.39 eV. The first polarisation lies at 43° from a and the last at 43° from c, 86° apart.", "Up to 9 eV, the mean ε₂, smoothed by 0.1 eV, has peaks of 1.1 at 3.1 eV, 2.9 at 5.4 eV, 3.3 at 6.2 eV and 6.2 at 8.3 eV.", "The mean index rises by 0.1789 from 656 to 486 nm, for an Abbe number of 5.8, which doesn't count, since the crystal absorbs at or near those wavelengths.", "Sunlight (AM1.5G) offers 9.3 mA/cm² above the band gap of 2.28 eV, of which a film 500 nm thick on a mirror, with no reflection at its front, absorbs 5.9. With only the radiative loss of a perfect absorber with that gap, a film's efficiency would be 10.6%."]}, "run_times": {"this_property": ["HSE06 single point with band energies, 2 runs (18 atoms, 12 k-points, bands at 8 k-points, spin-polarised): 17 to 19 min each on 32 vCPUs (Intel Xeon).", "PBEsol+U single point, 2 runs (18 atoms, 4 k-points, spin-polarised): 14 s to 3.8 min each on 4 vCPUs (Intel Xeon).", "PBEsol+U search for the lowest filling of the orbitals (18 atoms, 4 k-points, spin-polarised, light settings): 4.2 min on 4 vCPUs (Intel Xeon).", "r²SCAN+rVV10 single point with independent-particle optics (18 atoms, 72 k-points, 141 empty bands, k·p interpolation between the k-points, spin-polarised): 60 min on 32 vCPUs (Intel Xeon).", "r²SCAN+rVV10 single point with independent-particle optics (18 atoms, 72 k-points, 1 k-point for the optics, 56 empty bands, spin-polarised): 16 min on 16 vCPUs (Intel Xeon).", "Together these used 56 vCPU-hours."]}}